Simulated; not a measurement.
{"formula": "Bi2AlCrO6", "space_group": "R3", "property": "lattice thermal conductivity", "of": {"temperature_K": 300}, "method": {"name": "the phonons' Boltzmann equation with three-phonon, four-phonon and isotope scattering but none by spins, and wave-like tunnelling between branches, on forces from r²SCAN+U", "program": "The DFT code, phono3py 4.13 and FourPhonon 1.3, with our own scripts for the force constants", "known_error": "In our test of r²SCAN near 300 K on 44 crystals that are bonded in three dimensions, it lay typically 13% above single crystals' measured values and 50% above polycrystals', and one in ten was off by a factor of 2. None of those was a metal or a magnet, or held hydrogen."}, "notes": ["The crystal is taken as perfectly ordered, and any mixing of its elements on one kind of site, as in a solid solution, would usually lower the conductivity, and greatly if their masses differ widely.", "The conductivity is a mean over directions, for the perfect lattice as it is at 0 K, whether or not that survives to this temperature.", "The force constants were fitted to the forces in 70 randomly displaced supercells, with Born charges found by perturbation theory with PBEsol+U, on the crystal as relaxed in that, with a U of 2.8 eV on Cr.", "The forces are those of the antiferromagnetic state that was calculated, at 0 K. Heat that the spins carry is left out, and so is their scattering of phonons. That scattering would lower the lattice's part, above all where the spins are disordered. In our test at 300 K, MnF₂, MnO and MnTe, and NiO and Fe₂O₃ with a U, came out at 0.7 to 1.4 times their measured conductivities, but Cr₂O₃ at 3.4 times.", "The strongest bonds set the cubic forces' share, which says little of a loosely held atom.", "The carriers' medians are weighted by the heat that each mode carries, and that of the free path needn't be the product of the other two. These medians follow whichever modes still carry the heat, so more scattering can raise them.", "Branches are counted from the lowest at each wavevector.", "The phonons' mesh has 1,215 wavevectors, and a listed mode's share of the heat is that of all its equivalent wavevectors together. The modes nearest Γ also stand for the longer waves that the mesh misses, so their shares, and those of the lowest frequencies, depend on the mesh.", "Tunnelling between branches is in the conductivity, and is left out of the shares of the heat and of the medians.", "An element's sites are numbered in the order in which the structure lists them.", "The heat capacity and the diffusivity too are the vibrations' alone.", "Wavevectors q are in the reciprocal axes of the conventional cell.", "The vibrations are calculated without spin–orbit coupling, which can shift them with such heavy atoms.", "The remaining notes are on the crystal's structure and ground state.", "In our tests on oxides, the gap in r²SCAN with a U missed measured ones by 0.5 eV on average, and was about as often too wide as too narrow.", "With spin–orbit coupling a gap in r²SCAN+U is usually too narrow, so it needn't be nearer the real one than the gap without.", "r²SCAN+U can choose the wrong magnetic order, or give one to a crystal that really has none."], "values": {"conductivity_W_per_m_K": 4.5, "conductivity_by_axis_W_per_m_K": {"a": 4.3, "b": 4.3, "c": 4.8}, "isotopically_pure_conductivity_W_per_m_K": 4.5, "conductivity_in_100_nm_grains_W_per_m_K": 2.8, "frequency_below_which_heat_is_carried_in_100_nm_grains_cm-1": {"50%": 65, "90%": 269}, "percent_of_heat_by_the_lowest_three_branches_in_100_nm_grains": 66, "lattice_thermal_diffusivity_mm2_per_s": 1.6, "isochoric_heat_capacity_MJ_per_m3_K": 2.8, "heat_carriers": {"median_free_path_nm": 61, "median_speed_km_per_s": 2.8, "median_lifetime_ps": 21, "percent_of_heat_capacity_that_carries_half_the_heat": 0.26}, "frequency_below_which_heat_is_carried_cm-1": {"50%": 50, "90%": 207}, "percent_of_heat_by_frequency_cm-1": {"0 to 50": 51, "50 to 100": 32, "100 to 150": 4, "150 to 200": 3, "200 to 250": 4, "250 to 300": 2, "over 300": 5}, "percent_of_heat_by_branch": {"1": 20, "2": 24, "3": 35, "4": 1, "5": 4, "6": 2, "7 to 30": 13}, "modes_that_carry_the_most_heat": [{"branch": 3, "at": "q = (0, 0, 1/5)", "equivalent_wavevectors": 2, "frequency_cm-1": 28, "speed_km_per_s": 5.5, "lifetime_ps": 160, "percent_of_heat": 8.5}, {"branch": 3, "at": "q = (1/9, 0, 0)", "equivalent_wavevectors": 6, "frequency_cm-1": 44, "speed_km_per_s": 5.2, "lifetime_ps": 32, "percent_of_heat": 7.9}, {"branch": 1, "at": "q = (1/9, 0, 0)", "equivalent_wavevectors": 6, "frequency_cm-1": 23, "speed_km_per_s": 2.8, "lifetime_ps": 66, "percent_of_heat": 4.7}, {"branch": 3, "at": "q = (1/9, 0, 1/5)", "equivalent_wavevectors": 6, "frequency_cm-1": 51, "speed_km_per_s": 5.0, "lifetime_ps": 22, "percent_of_heat": 4.1}, {"branch": 3, "at": "q = (0, 1/9, 1/5)", "equivalent_wavevectors": 6, "frequency_cm-1": 50, "speed_km_per_s": 5.0, "lifetime_ps": 21, "percent_of_heat": 3.9}, {"branch": 2, "at": "q = (1/9, 0, 0)", "equivalent_wavevectors": 6, "frequency_cm-1": 26, "speed_km_per_s": 3.1, "lifetime_ps": 42, "percent_of_heat": 3.6}, {"branch": 2, "at": "q = (0, 1/9, 1/5)", "equivalent_wavevectors": 6, "frequency_cm-1": 30, "speed_km_per_s": 3.0, "lifetime_ps": 52, "percent_of_heat": 3.4}, {"branch": 2, "at": "q = (1/9, 0, 1/5)", "equivalent_wavevectors": 6, "frequency_cm-1": 29, "speed_km_per_s": 2.9, "lifetime_ps": 40, "percent_of_heat": 2.6}], "heat_capacity_weighted_anharmonic_linewidth_percent_of_frequency": 3.6, "cubic_forces_at_classical_thermal_displacements_percent_of_harmonic": 14, "four_phonon_percent_of_heat_carrying_phonons_scattering": 15, "tunnelling_percent_of_conductivity": 12}, "structure": {"cell": {"a": 5.449, "c": 13.479}, "sites": [["Bi", "3a", 0, 0, 0], ["Bi", "3a", 0, 0, 0.4988], ["Al", "3a", 0, 0, 0.2235], ["Cr", "3a", 0, 0, 0.7219], ["O", "9b", 0.1171, 0.3399, 0.2932], ["O", "9b", 0.1217, 0.7676, 0.796]], "relaxed_in": "r²SCAN+U (U = 1 eV on Cr)", "starting_structure": "a calculated one from the Alexandria database"}, "ground_state": {"method": "r²SCAN+U", "program": "dft", "energy_above_hull_meV_per_atom": 39, "magnetic_order": "antiferromagnetic"}, "notes_on_the_results": {"notes": ["The conductivity would be 16% higher without four-phonon scattering, and unchanged in the relaxation-time approximation.", "Our own correction for the longest sound waves, which phono3py's mesh samples poorly, gives 14% of the conductivity.", "The grains' walls are taken to scatter every phonon. The conductivity in grains includes 0.54 W/(m K) of tunnelling, which was calculated again with the walls' scattering added to the modes' widths.", "Tunnelling isn't calculated again for the mean values without four-phonon scattering and with one isotope of each element, but is held at 0.54 W/(m K).", "By the fitted force constants, the lowest optical mode at Γ is 83 cm⁻¹, moving the atoms mostly perpendicular to c, with 86% of its kinetic energy on Bi (46% on Bi2 and 40% on Bi1); and the lowest mode of the waves that double the cell, at q = (0, 1/2, 1), is 56 cm⁻¹, moving the atoms mostly perpendicular to c, with 98% of its kinetic energy on Bi (50% on Bi2 and 48% on Bi1). A mode can be low because its atoms are heavy, so these shares needn't show which atom is held most loosely.", "A separate calculation of its harmonic spectrum, by frozen waves, found no imaginary mode at its own wavevectors."]}, "run_times": {"this_property": ["Drawing of randomly displaced supercells: 2 s on 4 vCPUs (Intel Xeon).", "r²SCAN+U single point, 74 runs (spin-polarised): from 11 s (60 atoms, 6 k-points) to 52 s (100 atoms, 2×2×2 k-mesh) on 16 vCPUs, summing to 35 min.", "PBEsol+U single point (20 atoms, 49 k-points, spin-polarised): 19 s on 4 vCPUs (Intel Xeon).", "PBEsol+U single point (20 atoms, 196 k-points, spin-polarised): 11 s on 16 vCPUs (AMD EPYC).", "PBEsol+U relaxation (20 atoms, 49 k-points, spin-polarised, 7 steps): 13 s on 16 vCPUs (AMD EPYC).", "PBEsol+U single point with band energies, 2 runs (20 atoms, 196 k-points, spin-polarised): 12 s (bands at 14 k-points) and 18 s (bands at 48 k-points) on 16 vCPUs (AMD EPYC).", "PBEsol+U DFPT permittivity and Born charges with their ground state (20 atoms, 64 k-points, further k-points of its own for the field's response, spin-polarised): 23 s on 16 vCPUs (AMD EPYC).", "phono3py and FourPhonon, phonon Boltzmann transport with three-phonon scattering and randomly sampled four-phonon processes, after a fit of force constants to given forces (10 atoms, 1,215 three-phonon q-points): 4.9 min on 16 vCPUs (AMD EPYC).", "Together these used 11 vCPU-hours."]}}